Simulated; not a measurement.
{"formula": "Rb3Ba2PuO6", "space_group": "C2/m", "property": "effective masses", "method": {"name": "r²SCAN without spin–orbit coupling or phonons, as the bare bands' conductivity masses, averaged over each edge's carriers at 300 K", "program": "The DFT code and BoltzTraP2 26.3.1"}, "notes": ["A carrier's mass is the harmonic mean over directions.", "The distance to the next band is the least at one k-point, among the states within 0.1 eV of the edge.", "The masses are averaged over magnetic domains.", "The moments are held in their order, which a real crystal may have lost at 300 K. Another order, even of nearly the same energy, can halve or double a heavy mass.", "Values are capped at 50 mₑ. A heavier mass is only rough, and the interpolation's noise can make it far too light.", "In reality an actinide's 5f bands are much changed by spin–orbit coupling and by correlation, which are left out, so the figures for any edge that is made of them are only a rough guide.", "The remaining notes are on the crystal's structure and ground state.", "A partly filled 5f shell has several states in r²SCAN, and a calculation can end in one that is up to 0.1 eV per atom above the lowest, with another gap and another ranking of the magnetic orders.", "r²SCAN puts the filled 5f levels of plutonium too high and the empty ones too low, so the real gap may be much wider than r²SCAN's, as it was by 1.5 to 2 eV in our tests of three dioxides.", "r²SCAN can choose the wrong magnetic order, or give one to a crystal that really has none."], "caution": "Some of these results are doubtful; see the notes after them.", "structure": {"cell": {"a": 6.597, "b": 11.427, "c": 6.823, "beta": 108.85}, "sites": [["Rb", "2a", 0, 0, 0], ["Rb", "4g", 0, 0.3368, 0], ["Ba", "4h", 0, 0.1668, 0.5], ["Pu", "2d", 0, 0.5, 0.5], ["O", "4i", 0.2864, 0, 0.686], ["O", "8j", 0.1996, 0.3626, 0.6862]], "relaxed_in": "r²SCAN", "starting_structure": "a calculated one from the Alexandria database"}, "values": {"electron_mass_mₑ": "over 50", "electron_masses_by_direction_mₑ": {"along [101]": "over 50", "along b": "over 50", "along [10−1]": "over 50"}, "electron_density_of_states_mass_mₑ": 26, "effective_density_of_conduction_states_at_300_K_per_cm3": 3.3e+21, "distance_to_the_next_conduction_band_of_its_spin_eV": 0.41, "hole_mass_mₑ": 8.6, "hole_masses_by_direction_mₑ": {"along b": 4.9, "at 7° from the normal to the bc plane": 9.0, "at 7° from c": 31}, "hole_density_of_states_mass_mₑ": 8.3, "effective_density_of_valence_states_at_300_K_per_cm3": 6e+20, "distance_to_the_next_valence_band_of_its_spin_eV": 0.0}, "ground_state": {"method": "r²SCAN", "program": "dft", "energy_above_hull_meV_per_atom": 0, "magnetic_order": "antiferromagnetic"}, "notes_on_the_results": {"notes": ["Electrons: 370 mₑ along [101], 3100 along b and 8100 along [10−1], with a harmonic mean of 950. Their density-of-states mass, with all bands and valleys, is 25.6 mₑ. At the edge's own wavevector, the next band of its spin lies 0.41 eV higher. Among the states within 0.1 eV of the edge, that vertical distance is no smaller.", "HSE06 puts a band edge in another valley, so the masses may differ from these.", "The gap of these bands, 1.34 eV, is well under HSE06's, 3.05, so their edges may be other states than the real ones, or have other shapes.", "The magnetic cell is twice as large as the crystal's primitive cell. That folds the bands, so the next band can be the same one, brought from another wavevector.", "A check of the slopes at some points suggests that the interpolation makes the holes about 8% too heavy.", "The remaining notes are on the crystal's structure and ground state.", "The ground state's moments on plutonium are the spins alone, without the orbital moments that spin–orbit coupling brings. The real moments on plutonium, and their order, may be quite different, or they may vanish."], "on_the_method": {"known_error": "We have no test on magnets or on bands as narrow as its electrons' and holes', whose masses depend strongly on the functional, and whose real carriers often hop as small polarons."}}, "run_times": {"this_property": ["r²SCAN single point with band energies, 4 runs (24 atoms, 90 k-points, spin-polarised): from 8.1 min (bands at 62 k-points) to 12 min (bands at 320 k-points) on 16 vCPUs (AMD EPYC), summing to 40 min.", "BoltzTraP2, band interpolation and Boltzmann transport (24 atoms, 10 bands, 249 irreducible k-points): 4 s on 4 vCPUs (AMD EPYC).", "Together these used 11 vCPU-hours."]}}